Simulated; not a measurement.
{"film": "organosilicate glass (SiCOH) with one methyl group to each Si", "guest": "Mo", "charge": "0", "method": "Plane-wave PAW DFT in our DFT code, at Γ, in fixed periodic cells with one added atom of the guest. Many starts were proposed by a learned potential, and r²SCAN found every structure here, with a cutoff of 330 eV, coarse grids and a held total spin. Energies are single points at those structures, with a free spin and the program's search for lower electronic states, in r²SCAN, r²SCAN+rVV10 and PBEsol at 570 eV, and in HSE06 and DD-PBE0 at 510 eV. (The cutoffs are smooth, and the program's warnings quote their upper ends, 10% higher.) Another method may prefer another site, spin or path than r²SCAN's. DD-PBE0 is PBE0 with 1/ε∞ of exact exchange, here 0.47. A full shell with a wide gap was tested for a magnetic state only in r²SCAN. There is no spin–orbit coupling, and no thermal or zero-point term. A cell's highest filled and lowest empty Kohn–Sham levels are given where they lie at the guest, shifted for its images, which can put them outside the gap.", "cells": "The film is modelled by 5 periodic cells, with no surface, which were chosen from 12 for a low energy and a wide gap. Each was built from chosen groups, with no dangling bond, by Wooten, Winer and Weaire's bond switching on our own rough springs, at a chosen 1.3 g/cm³, so its chemistry is assumed, and a deposited film has more defects. The learned potential PET-MAD-S 1.6 then relaxed each, with or without a brief anneal, and kept whichever of 70 or more local disturbances lowered it, and r²SCAN+rVV10 relaxed it to zero stress. This record uses 3 of them.", "check_against_measurements": "This film and charge haven't been checked. In the method's main check, which it missed, singly charged ions' barriers in SiO₂ and As₂Se₃ were about a quarter too low. Six looser comparisons were from 56% too low to 31% too high, and four disputed or doubtful measurements were missed by factors of 2 to 9.", "known_errors": "Cells' barriers scatter by a median 21% of their mean. A missed chain leaves a barrier too high, and a missed site too low. Searched twice as hard from another seed, 11 barriers under 2.8 eV moved by a mean of 7% (37% at worst). Higher ones are usually too high: 11 moved by a mean of 12% (39% at worst), mostly downwards. The RPA, at r²SCAN's structures, differed from 113 full shells' barriers by a mean of 4%, and VASP's r²SCAN from 14 barriers by 1%. In cells four times as large, 9 barriers at charge +1 moved by a mean of 1.4%, and 3 other saddles weren't found again. Real films have rarer and deeper traps, and other defects, than a few small cells do.", "film_alone": {"atoms_in_a_cell": {"Si": 22, "C": 22, "O": 33, "H": 66}, "density_g_per_cm3": 1.5, "r²SCAN_permittivity_at_Γ_as_a_median_of_three_cells": {"static": 3.07, "optical": 2.14}, "gap_at_Γ_eV": {"r²SCAN": 6.06, "r²SCAN+rVV10": 5.91, "PBEsol": 5.47, "HSE06": 6.88, "DD-PBE0": 9.55}}, "definitions": "A cell's barrier is the highest top on the lowest chain of hops found that takes the guest from its lowest site to a site at least 10 Å away, and counts from the lowest site. The search, in r²SCAN, pulled the guest from the low sites in many directions, ran elastic bands between some of them, converged the saddles that mattered, and relaxed to both sides of each. The other methods were run only at the first site and r²SCAN's one or two highest tops, so they can miss their own highest. It's that atom's own barrier, with no field and no other defect. The charge is the whole cell's, and the barrier has no correction for its images. The film's strain energy is that of its atoms as they stand, with the guest taken away, over the untouched film. Its lasting change compares the last site with the first, each emptied and relaxed. Two of the film's atoms count as bonded up to 0.33 Å over their covalent radii's sum, unless both are Si, Ge, B or P and they share two or more N, O or C neighbours. A bond is listed as broken or made only if their distance also changes by over 0.5 Å, and a metal's contacts with metals, Si or Ge aren't listed.", "this_charge's_mean_energy_over_the_stablest_at_mid-gap_eV": {"r²SCAN": 0.02, "HSE06": 0.23}, "mean_barrier_eV": {"r²SCAN": 2.86, "r²SCAN+rVV10": 2.88, "PBEsol": 3.07, "HSE06": 2.92, "DD-PBE0": 3.0}, "methods_spread_percent_of_r²SCAN's": 7, "methods_agree_on_the_cells'_order": false, "rates": {"about": "log₁₀ of the rate a second of such a move, from each method's mean barrier, with an assumed prefactor of 10¹³ a second, no field, and the film and the charge unchanged. An error of 0.2 eV is 1.5 powers of ten at 400 °C.", "100 °C": {"r²SCAN": -25.6, "r²SCAN+rVV10": -25.9, "PBEsol": -28.5, "HSE06": -26.4, "DD-PBE0": -27.5, "r²SCAN's_slowest_and_fastest_cells": [-27.1, -23.3]}, "400 °C": {"r²SCAN": -8.4, "r²SCAN+rVV10": -8.6, "PBEsol": -10.0, "HSE06": -8.9, "DD-PBE0": -9.5, "r²SCAN's_slowest_and_fastest_cells": [-9.3, -7.1]}}, "by_cell": {"cell 1": {"search": "7 paths that a learned potential proposed, 368 pulls (4 of them drawing together atoms of the film that had lost a bond) and 30 bands met 318 sites and 27 converged saddles, in 28,752 force calls, of which the last 7,496 gained little or nothing.", "barrier_eV": {"r²SCAN": 2.97, "r²SCAN+rVV10": 2.99, "PBEsol": 3.38, "HSE06": 3.07, "DD-PBE0": 2.99}, "r²SCAN": {"lowest_site": {"film's_bonds_changed": {"broken": {"C–H": 1}}, "neighbours_Å": "H 1.74, C 2.19, O 2.41, O 2.49", "guest's_Bader_charge_e": 1.01, "cell's_moment_μB": 4.0, "guest's_Hirshfeld_moment_μB": 3.63, "highest_filled_level": {"over_the_film's_valence_edge_eV": 2.91, "share_on_the_guest": 0.76}, "film's_strain_energy_eV": 5.32, "atoms_within_3.6_Å_of_the_guest_xyz": "H 1.02 0.66 1.25; C 1.07 -1.91 -0.03; O -1.65 -0.33 -1.72; O -1.21 1.99 -0.88; H 1.27 -2.05 -1.11; H 2.04 -1.69 0.43; Si -2.21 1.22 -1.94; H 2.64 2.01 0.23; Si -1.49 -1.56 -2.79; H -3.03 -1.80 0.61"}, "highest_top": {"distance_from_the_lowest_site_Å": 9.7, "film's_bonds_changed_since_then": "none", "neighbours_Å": "H 1.73, H 2.42", "guest's_Bader_charge_e": 0.54, "cell's_moment_μB": 6.0, "guest's_Hirshfeld_moment_μB": 4.5, "highest_filled_level": {"over_the_film's_valence_edge_eV": 3.01, "share_on_the_guest": 0.68}, "film's_strain_energy_eV": 4.72, "atoms_within_3.6_Å_of_the_guest_xyz": "H 0.16 1.38 1.02; H 0.53 -2.36 0.03; H -2.25 1.09 1.48; C 1.50 -2.72 -0.36; O -2.88 -0.51 -1.12; H 1.67 -2.29 -1.35; H 2.53 0.87 -1.67; H -1.45 2.80 -0.37; H -0.58 -2.21 2.28; H 0.17 3.44 -0.32; H 1.21 -0.09 3.29; O 3.33 -0.83 0.81"}, "hops": [{"top_eV": 0.62, "neighbours_at_the_top_Å": "H 1.71, C 2.14", "next_site_eV": 0.28, "neighbours_there_Å": "H 1.73, C 2.20, O 2.54, O 2.56", "guest_moves_Å": 2.6, "film's_largest_move_Å": 1.6, "lesser_sites_passed": 1}, {"top_eV": 0.5, "top_is": "the highest point of a pull or a band, as no saddle converged", "neighbours_at_the_top_Å": "H 1.71, C 2.15", "next_site_eV": -0.01, "neighbours_there_Å": "H 1.75, C 2.18, O 2.38, O 2.54", "guest_moves_Å": 3.4, "film's_largest_move_Å": 4.6, "lesser_sites_passed": 1}, {"top_eV": 0.63, "top_is": "the highest point of a pull or a band, as no saddle converged", "neighbours_at_the_top_Å": "H 1.74, C 2.22, O 2.48, O 2.77", "next_site_eV": -0.02, "neighbours_there_Å": "H 1.75, C 2.18, O 2.40, O 2.54", "guest_moves_Å": 0.1, "film's_largest_move_Å": 0.6}, {"top_eV": 2.82, "neighbours_at_the_top_Å": "H 1.76, O 2.67, O 2.78", "next_site_eV": 2.54, "neighbours_there_Å": "H 1.76, O 2.41", "guest_moves_Å": 5.1, "film's_largest_move_Å": 4.0, "lesser_sites_passed": 3}, {"top_eV": 2.83, "neighbours_at_the_top_Å": "H 1.74, O 2.36, O 2.79", "next_site_eV": 2.56, "neighbours_there_Å": "H 1.76, O 2.40", "guest_moves_Å": 3.7, "film's_largest_move_Å": 6.6, "lesser_sites_passed": 1}, {"top_eV": 2.97, "neighbours_at_the_top_Å": "H 1.73, H 2.42", "next_site_eV": 2.51, "neighbours_there_Å": "H 1.76, O 2.40", "guest_moves_Å": 2.3, "film's_largest_move_Å": 2.1}], "film's_bonds_changed_at_the_end": "none", "lasting_change_in_the_film_eV": 1.51}}, "cell 2": {"search": "224 pulls (8 of them drawing together atoms of the film that had lost a bond) and 3 bands met 177 sites and 19 converged saddles, in 13,272 force calls, of which the last 7,666 gained little or nothing.", "barrier_eV": {"r²SCAN": 2.93, "r²SCAN+rVV10": 2.96, "PBEsol": 3.44, "HSE06": 2.99, "DD-PBE0": 2.91}, "r²SCAN": {"lowest_site": {"film's_bonds_changed": {"broken": {"C–H": 1}}, "neighbours_Å": "H 1.74, C 2.19, O 2.40, O 2.46", "guest's_Bader_charge_e": 1.02, "cell's_moment_μB": 4.0, "guest's_Hirshfeld_moment_μB": 3.55, "highest_filled_level": {"over_the_film's_valence_edge_eV": 2.9, "share_on_the_guest": 0.72}, "lowest_empty_level": {"over_the_film's_valence_edge_eV": 5.73, "share_on_the_guest": 0.43}, "film's_strain_energy_eV": 5.19, "atoms_within_3.6_Å_of_the_guest_xyz": "H -0.02 -0.32 1.71; C -2.01 0.87 -0.01; O 0.35 -0.31 -2.36; O 2.27 -0.61 -0.75; H -2.67 0.02 -0.20; H -2.29 1.26 0.97; H 2.11 0.70 2.10; Si 1.97 -0.58 -2.37; H -0.58 -3.05 -0.47; H 1.24 -3.00 0.53; H -2.06 -2.37 -1.13; O -1.15 1.83 -2.55; Si -2.25 2.10 -1.33; H -0.58 1.43 3.03; Si -0.82 0.43 -3.28; H -1.97 -2.80 0.58; C 2.97 1.03 1.52; H 2.72 1.97 1.03; C -1.67 -3.09 -0.42; Si 3.53 -0.25 0.31"}, "highest_top": {"distance_from_the_lowest_site_Å": 7.7, "film's_bonds_changed_since_then": "none", "neighbours_Å": "H 1.74, H 2.42", "guest's_Bader_charge_e": 0.55, "cell's_moment_μB": 4.0, "guest's_Hirshfeld_moment_μB": 4.47, "highest_filled_level": {"over_the_film's_valence_edge_eV": 2.89, "share_on_the_guest": 0.64}, "film's_strain_energy_eV": 4.67, "atoms_within_3.6_Å_of_the_guest_xyz": "H 0.20 -1.30 1.14; H -1.06 0.97 -1.95; H 1.19 2.18 -0.68; H 1.54 1.80 1.03; H 0.68 -2.37 -1.24; C 1.61 2.56 0.25; H -0.34 -1.74 -2.54; H -1.96 2.10 1.22; H -2.10 -2.21 0.72; H -0.39 2.63 -1.73; C -0.80 1.92 -2.45; C -0.04 -2.65 -2.01; H -2.95 -1.65 -0.73; H -2.03 -0.06 2.93"}, "hops": [{"top_eV": 1.57, "top_is": "the highest point of a pull or a band, as no saddle converged", "neighbours_at_the_top_Å": "H 1.73, C 2.11, O 2.48", "next_site_eV": 0.51, "neighbours_there_Å": "H 1.73, C 2.15, H 2.27, H 2.29, H 2.33", "guest_moves_Å": 2.2, "film's_largest_move_Å": 2.0, "lesser_sites_passed": 1}, {"top_eV": 1.78, "top_is": "the highest point of a pull or a band, as no saddle converged", "neighbours_at_the_top_Å": "H 1.70, C 2.14, H 2.17, H 2.22, H 2.27", "next_site_eV": 0.98, "neighbours_there_Å": "H 1.73, C 2.21, O 2.33", "guest_moves_Å": 3.2, "film's_largest_move_Å": 4.7}, {"top_eV": 1.35, "top_is": "the highest point of a pull or a band, as no saddle converged", "neighbours_at_the_top_Å": "H 1.71, C 2.27, H 2.36, O 2.36", "next_site_eV": 0.82, "neighbours_there_Å": "H 1.73, C 2.18, O 2.37, O 2.68", "guest_moves_Å": 1.8, "film's_largest_move_Å": 2.7}, {"top_eV": 1.01, "neighbours_at_the_top_Å": "H 1.72, C 2.14, O 2.40", "next_site_eV": 0.57, "neighbours_there_Å": "H 1.73, C 2.19, O 2.73", "guest_moves_Å": 4.8, "film's_largest_move_Å": 4.8, "lesser_sites_passed": 3}, {"top_eV": 2.93, "neighbours_at_the_top_Å": "H 1.74, H 2.42", "next_site_eV": 1.16, "neighbours_there_Å": "H 1.82, H 2.01, H 2.15, H 2.28, C 2.31", "guest_moves_Å": 7.6, "film's_largest_move_Å": 4.9, "lesser_sites_passed": 5}], "film's_bonds_changed_at_the_end": "none", "lasting_change_in_the_film_eV": 4.35}}, "cell 3": {"search": "9 paths that a learned potential proposed, 378 pulls (26 of them drawing together atoms of the film that had lost a bond) and 29 bands met 356 sites and 41 converged saddles, in 32,157 force calls, of which the last 2,407 gained little or nothing.", "barrier_eV": {"r²SCAN": 2.69, "r²SCAN+rVV10": 2.69, "PBEsol": 2.39, "HSE06": 2.69, "DD-PBE0": 3.1}, "r²SCAN": {"lowest_site": {"film's_bonds_changed": {"broken": {"C–H": 1}}, "neighbours_Å": "H 1.75, C 2.18, O 2.35, O 2.44", "guest's_Bader_charge_e": 1.03, "cell's_moment_μB": 4.0, "guest's_Hirshfeld_moment_μB": 3.57, "highest_filled_level": {"over_the_film's_valence_edge_eV": 3.0, "share_on_the_guest": 0.71}, "film's_strain_energy_eV": 5.05, "atoms_within_3.6_Å_of_the_guest_xyz": "H 0.39 -1.47 -0.86; C 1.87 0.15 1.10; O -2.23 0.46 -0.58; O -0.95 2.08 0.85; H 1.64 0.01 2.17; H 2.56 -0.64 0.81; H -1.37 -0.17 2.69; Si -2.42 1.96 0.10; Si 2.56 1.80 0.84; H -0.44 -3.51 -0.28; O 1.50 2.95 1.33"}, "highest_top": {"distance_from_the_lowest_site_Å": 8.0, "film's_bonds_changed_since_then": {"broken": {"C–H": 1}, "made": {"C–H": 1}}, "neighbours_Å": "H 1.81, C 2.06, O 2.39, Si 2.60", "guest's_Bader_charge_e": 0.53, "cell's_moment_μB": 4.0, "guest's_Hirshfeld_moment_μB": 3.31, "highest_filled_level": {"over_the_film's_valence_edge_eV": 3.39, "share_on_the_guest": 0.58}, "lowest_empty_level": {"over_the_film's_valence_edge_eV": 5.64, "share_on_the_guest": 0.52}, "film's_strain_energy_eV": 2.29, "atoms_within_3.6_Å_of_the_guest_xyz": "H -1.35 -1.10 0.50; C -2.02 0.13 0.39; O 1.70 1.66 -0.24; H -0.34 -0.39 -2.55; Si -1.55 2.09 -0.09; H -2.80 -0.16 -0.33; H -2.49 0.18 1.38; H 1.03 0.86 2.68; Si 1.16 2.66 0.98; O -0.41 3.00 0.71; O -1.52 2.44 -1.70; Si 2.15 1.95 -1.82; O 2.41 0.47 -2.40; H 2.99 -1.55 0.89; C 1.47 1.86 2.61; C -1.08 -0.38 -3.36"}, "hops": [{"top_eV": 1.85, "neighbours_at_the_top_Å": "H 1.78, H 1.85, H 2.34", "next_site_eV": 0.59, "neighbours_there_Å": "H 1.76, C 2.17, O 2.34", "guest_moves_Å": 2.7, "film's_largest_move_Å": 2.9, "lesser_sites_passed": 4}, {"top_eV": 0.91, "neighbours_at_the_top_Å": "H 1.73, C 2.17, O 2.73", "next_site_eV": 0.57, "neighbours_there_Å": "H 1.75, C 2.20, H 2.24, H 2.36, O 2.41", "guest_moves_Å": 1.5, "film's_largest_move_Å": 1.4}, {"top_eV": 1.24, "neighbours_at_the_top_Å": "H 1.72, C 2.15, O 2.36", "next_site_eV": 0.65, "neighbours_there_Å": "H 1.75, C 2.19, H 2.25, H 2.27, O 2.40", "guest_moves_Å": 2.9, "film's_largest_move_Å": 4.9, "lesser_sites_passed": 1}, {"top_eV": 1.1, "top_is": "the highest point of a pull or a band, as no saddle converged", "neighbours_at_the_top_Å": "H 1.74, C 2.23, H 2.24, O 2.65", "next_site_eV": 0.7, "neighbours_there_Å": "H 1.74, C 2.17, O 2.42", "guest_moves_Å": 2.4, "film's_largest_move_Å": 2.9, "lesser_sites_passed": 1}, {"top_eV": 2.69, "neighbours_at_the_top_Å": "H 1.81, C 2.06, O 2.39, Si 2.60", "next_site_eV": 1.23, "neighbours_there_Å": "C 2.12, O 2.49, Si 2.55", "guest_moves_Å": 0.9, "film's_largest_move_Å": 2.1}, {"top_eV": 2.68, "neighbours_at_the_top_Å": "O 2.13", "next_site_eV": 1.05, "neighbours_there_Å": "O 1.94, H 2.31, Si 2.52", "guest_moves_Å": 3.1, "film's_largest_move_Å": 3.9, "lesser_sites_passed": 1}], "film's_bonds_changed_at_the_end": {"broken": {"Si–O": 1, "C–H": 1}, "made": {"C–H": 2}}, "lasting_change_in_the_film_eV": 0.06}}}, "doubts": ["Some of these results are doubtful; see the notes after them."], "notes_on_the_results": {"doubts": ["At the highest top in cell 1, in r²SCAN, r²SCAN+rVV10, PBEsol, HSE06 and DD-PBE0, much of the spin lies in the film, away from the guest.", "At the highest top in cell 1, the state in r²SCAN, r²SCAN+rVV10, PBEsol, HSE06 and DD-PBE0 has a moment of about 6 μB, but the structure was found with 4.", "In cell 1 the guest leaves the film damaged, so a lower way probably exists, which may be a collective one.", "In cell 2 the guest leaves the film damaged, so a lower way probably exists, which may be a collective one."]}, "run_times": ["further relaxations at one charge, in r²SCAN at the searches' cutoff, in our DFT code, 3 runs (144 atoms): 167 to 200 s each on one H200.", "a stretch of the search for hops, in r²SCAN at the searches' cutoff, in our DFT code, 6 runs (144 atoms): 588 to 4,225 s each on one H200.", "searches for saddles and their ends with a learned potential, and not DFT, 6 runs (144 atoms): 961 to 1,138 s each on one shared H100.", "saddles from proposed paths, in r²SCAN at the searches' cutoff, in our DFT code, 2 runs (144 atoms): 463 to 477 s each on one H200.", "a stretch of the search for hops, in r²SCAN at the searches' cutoff, in our DFT code, 3 runs (144 atoms): 2,777 to 7,441 s each on 16 vCPUs (AMD EPYC, Intel Xeon 6975P-C).", "single points in r²SCAN, with the search for lower states, in our DFT code, 12 runs (143 to 144 atoms): 41 to 1,732 s each on 8 vCPUs (AMD EPYC, Intel Xeon).", "single points in r²SCAN, then r²SCAN+rVV10, then PBEsol, with the search for lower states, in our DFT code, 8 runs (144 atoms): 171 to 1,208 s each on 8 vCPUs (AMD EPYC, Intel Xeon).", "single points in HSE06, then DD-PBE0, with the search for lower states, in our DFT code, 6 runs (144 atoms): 33 to 46 s each on one H100.", "relaxations of the film with the guest taken out, in r²SCAN at the searches' cutoff, in our DFT code, 3 runs (143 atoms): 443 to 1,192 s each on 4 vCPUs (AMD EPYC, Intel Xeon).", "single points in HSE06, then DD-PBE0, with the search for lower states, in our DFT code, 2 runs (144 atoms): 29 to 44 s each on one H200."]}